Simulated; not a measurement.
{"formula": "Sc3MgO", "space_group": "Cm", "property": "plasma frequency and Fermi velocity", "method": {"name": "r²SCAN", "program": "The DFT code and BoltzTraP2 26.3.1", "known_error": "In our tests on 28 metals, its plasma frequencies missed the measured ones by 13% in the median and were mostly too high, most of all in the magnets Fe and FeSn, at 1.7 and 2.6 times the measured."}, "notes": ["BoltzTraP2 interpolated the bands from 2783 irreducible k-points. The sums over the Fermi surface are at 300 K, without spin–orbit coupling. The plasma frequency is Drude's, unscreened. All electrons are taken to have one mean free path λ, which isn't calculated. Correlations that make electrons heavier are left out."], "values": {"plasma_frequency_eV": 1.78, "rms_fermi_velocity_1e5_m_per_s": 1.81, "resistivity_times_mean_free_path_1e-16_ohm_m2": 29.9, "lowest_plasma_frequency_eV": 1.46, "highest_plasma_frequency_eV": 2.16, "resistivity_times_mean_free_path_along_best_axis_1e-16_ohm_m2": 21.4, "resistivity_times_mean_free_path_along_worst_axis_1e-16_ohm_m2": 39.9}, "structure": {"cell": {"a": 11.075, "b": 6.391, "c": 5.565, "beta": 110.06}, "sites": [["Sc", "2a", 0, 0, 0], ["Sc", "2a", 0.2572, 0, 0.5467], ["Sc", "4b", 0.0035, 0.2358, 0.4993], ["Sc", "4b", 0.2499, 0.2462, 0.0195], ["Mg", "2a", 0.5034, 0, 0.0073], ["Mg", "2a", 0.7485, 0, 0.5108], ["O", "2a", 0.1273, 0, 0.7744], ["O", "2a", 0.8742, 0, 0.2215]], "relaxed_in": "r²SCAN", "starting_structure": "a calculated one from the Alexandria database"}, "ground_state": {"method": "r²SCAN", "program": "dft", "energy_above_hull_meV_per_atom": 81, "magnetic_order": "none"}, "notes_on_the_results": {"notes": ["The plasma frequency is 2.16 eV at 2° from the normal to the ab plane, 1.64 at 2° from a and 1.46 along b, with a root mean square of 1.78. On their own k-mesh, these sums have 0.68 states per eV and atom at the Fermi level.", "The resistivity times λ is 21.4 × 10⁻¹⁶ Ω m² normal to the ab plane, 35.2 along a and 39.9 along b, with a harmonic mean of 29.9.", "The remaining notes are on the crystal's structure and ground state.", "The crystal lies 81 meV per atom above another structure of this formula, one from OQMD in space group Pm-3m."]}, "run_times": {"this_property": ["r²SCAN single point with band energies, 8 runs (10 atoms, 216 k-points): from 8 s (bands at 121 k-points) to 74 s (bands at 1,392 k-points) on 16 vCPUs, summing to 4.1 min.", "BoltzTraP2, band interpolation and Boltzmann transport, 4 runs (10 atoms, 8 bands): from 4 s (121 irreducible k-points) to 50 s (2,783 irreducible k-points) on 4 vCPUs (AMD EPYC), summing to 66 s.", "Together these used 71 vCPU-minutes."]}}